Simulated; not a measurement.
{"formula": "Mg6PdAg3", "space_group": "P2_1/m", "property": "electric field gradients and quadrupole couplings", "method": {"name": "r²SCAN", "program": "dft", "known_error": "In our tests on 74 crystals, 83 quadrupole couplings of various elements lay typically 10% from the measured ones, and within 25% four times in five, though small ones can be far off."}, "notes": ["The gradients are for atoms at rest. Vzz is the tensor's principal value of largest size. A coupling is the size of eQVzz/h, for the isotope's tabulated quadrupole moment Q (Stone, IAEA, INDC(NDS)-0833, 2021). A site's number counts its element's sites in the structure's order."], "caution": "Some of these results are doubtful; see the notes after them.", "values": {"sites": {"Mg1": {"Vzz_1e21_V_per_m2": 0.31, "asymmetry": 0.18, "Vzz_axis": "along its bonds to Ag and Mg", "isotope": "25Mg", "quadrupole_coupling_size_MHz": 1.5, "highest_NQR_line_MHz": 0.447}, "Mg2": {"Vzz_1e21_V_per_m2": 0.28, "asymmetry": 0.92, "Vzz_axis": "at 26° to its shortest bond (to Ag)", "isotope": "25Mg", "quadrupole_coupling_size_MHz": 1.36, "highest_NQR_line_MHz": 0.364}, "Mg3": {"Vzz_1e21_V_per_m2": 0.35, "asymmetry": 0.52, "Vzz_axis": "at 54° to its shortest bond (to Mg)", "isotope": "25Mg", "quadrupole_coupling_size_MHz": 1.69, "highest_NQR_line_MHz": 0.483}, "Mg4": {"Vzz_1e21_V_per_m2": -0.57, "asymmetry": 0.14, "Vzz_axis": "along its bonds to Mg and Pd", "isotope": "25Mg", "quadrupole_coupling_size_MHz": 2.74, "highest_NQR_line_MHz": 0.819}, "Mg5": {"Vzz_1e21_V_per_m2": 0.39, "asymmetry": 0.9, "Vzz_axis": "at 43° to its shortest bond (to Ag)", "isotope": "25Mg", "quadrupole_coupling_size_MHz": 1.88, "highest_NQR_line_MHz": 0.506}, "Mg6": {"Vzz_1e21_V_per_m2": -0.64, "asymmetry": 0.14, "Vzz_axis": "along its bonds to Ag and Pd", "isotope": "25Mg", "quadrupole_coupling_size_MHz": 3.06, "highest_NQR_line_MHz": 0.914}, "Pd": {"Vzz_1e21_V_per_m2": null}, "Ag1": {"Vzz_1e21_V_per_m2": 0.9, "asymmetry": 0.86}, "Ag2": {"Vzz_1e21_V_per_m2": 1.16, "asymmetry": 0.01}, "Ag3": {"Vzz_1e21_V_per_m2": null}}}, "structure": {"cell": {"a": 8.146, "b": 4.646, "c": 9.939, "beta": 105.08}, "sites": [["Mg", "2e", 0.0381, 0.25, 0.4038], ["Mg", "2e", 0.2677, 0.25, 0.9952], ["Mg", "2e", 0.3518, 0.25, 0.2997], ["Mg", "2e", 0.4332, 0.25, 0.6084], ["Mg", "2e", 0.647, 0.25, 0.1826], ["Mg", "2e", 0.8569, 0.25, 0.8138], ["Pd", "2e", 0.5556, 0.25, 0.8882], ["Ag", "2e", 0.1444, 0.25, 0.7045], ["Ag", "2e", 0.7412, 0.25, 0.5103], ["Ag", "2e", 0.9555, 0.25, 0.1046]], "relaxed_in": "r²SCAN", "starting_structure": "a calculated one from the Alexandria database"}, "ground_state": {"method": "r²SCAN", "program": "dft", "energy_above_hull_meV_per_atom": 23, "magnetic_order": "none"}, "notes_on_the_results": {"notes": ["In 10²¹ V/m², Vzz comes out as +0.32 (asymmetry 0.38) at Pd and −0.39 (asymmetry 0.49) at Ag3. That isn't given as a value, since it changes much with the k-points.", "At Mg1, a coarser mesh of k-points changes the gradient by 9%.", "At Mg2, a coarser mesh of k-points changes the gradient by 9%.", "At Mg3, a coarser mesh of k-points changes the gradient by 17%.", "At Mg5, a coarser mesh of k-points changes the gradient by 5%.", "At Mg6, a coarser mesh of k-points changes the gradient by 8%.", "At Ag1 and Ag2, a coarser mesh of k-points may change the gradient by up to a quarter, or by 0.04 × 10²¹ V/m² where it is small.", "Where the asymmetry is near 1, Vzz's sign and axis say little."]}, "run_times": {"this_property": ["r²SCAN single point with electric field gradients, 2 runs (20 atoms): 26 s (240 k-points) and 31 s (540 k-points) on 16 vCPUs."]}}